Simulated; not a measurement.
{"formula": "SrPd2InSn", "space_group": "P4/nmm", "property": "Mössbauer parameters", "of": {"nucleus": "119Sn"}, "method": {"name": "r²SCAN", "program": "dft", "known_error": "In our tests its isomer shifts missed 27 measured ones by 0.12 mm/s on average, and its splittings were typically a quarter off, and too large for tin(II)."}, "notes": ["The parameters are for atoms at rest. Velocities are for the γ ray of 23.87 keV. The splitting has the sign of eQVzz, for the excited level's tabulated quadrupole moment Q of −132 mb (Stone, IAEA, INDC(NDS)-0833, 2021).", "The isomer shift is against CaSnO₃ or SnO₂, from the density at the nucleus by a straight line that is fitted to the measured shifts of 27 sites. How well it ranks similar crystals hasn't been tested.", "Spin–orbit coupling is left out, which can move the gradients at and beside In and Sn. In our tests it moved some heavy elements' by next to nothing, and Bi's in Bi₂Se₃ by over half."], "values": {"sites": {"Sn": {"isomer_shift_mm_per_s": 1.82, "quadrupole_splitting_mm_per_s": 0.02, "Vzz_1e21_V_per_m2": -0.29, "asymmetry": 0, "Vzz_axis": "along c (towards a neighbouring Pd)"}}}, "structure": {"origin_choice": 2, "cell": {"a": 4.642, "c": 10.826}, "sites": [["Sr", "2c", 0.25, 0.25, 0.241], ["Pd", "2a", 0.75, 0.25, 0], ["Pd", "2c", 0.25, 0.25, 0.6345], ["In", "2b", 0.75, 0.25, 0.5], ["Sn", "2c", 0.25, 0.25, 0.8785]], "relaxed_in": "r²SCAN", "starting_structure": "a calculated one from the Open Quantum Materials Database"}, "ground_state": {"method": "r²SCAN", "program": "dft", "energy_above_hull_meV_per_atom": 1, "magnetic_order": "none"}, "notes_on_the_results": {"notes": ["By Löwdin's projections, Sn's valence shell holds 1.36 s and 2.81 p electrons, of which the p orbital along the axis of Vzz holds 0.91 electrons, and the two across it 0.95 each on average. These counts move charge from anions to cations, so they compare only between sites with like neighbours, and to about 0.03 electron. In our tests an imbalance of under 0.2 electron followed the gradient poorly. In a few test crystals an s electron was worth about +3.6 mm/s of shift, and a p electron −0.4."]}, "run_times": {"this_property": ["r²SCAN single point with electric field gradients (10 atoms, 1,620 k-points): 18 s on 16 vCPUs (AMD EPYC).", "r²SCAN single point with electric field gradients (10 atoms, 784 k-points): 35 s on 4 vCPUs (AMD EPYC).", "r²SCAN single point (10 atoms, 384 k-points): 34 s on 4 vCPUs (AMD EPYC).", "Together these used 9.4 vCPU-minutes."]}}